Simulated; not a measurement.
{"film": "amorphous GeO₂", "guest": "Y", "charge": "+1", "method": "Plane-wave PAW DFT in our DFT code, at Γ, in fixed periodic cells with one added atom of the guest. Many starts were proposed by a learned potential, and r²SCAN found every structure here, with a cutoff of 330 eV, coarse grids and a held total spin. Energies are single points at those structures, with a free spin and the program's search for lower electronic states, in r²SCAN, r²SCAN+rVV10 and PBEsol at 570 eV, and in HSE06 and DD-PBE0 at 510 eV. (The cutoffs are smooth, and the program's warnings quote their upper ends, 10% higher.) Another method may prefer another site, spin or path than r²SCAN's. DD-PBE0 is PBE0 with 1/ε∞ of exact exchange, here 0.4. A full shell with a wide gap was tested for a magnetic state only in r²SCAN. There is no spin–orbit coupling, and no thermal or zero-point term. A cell's highest filled and lowest empty Kohn–Sham levels are given where they lie at the guest, shifted for its images, which can put them outside the gap.", "cells": "The film is modelled by 6 periodic cells, with no surface, which were chosen from 11 for a low energy and a wide gap. First the learned potential PET-MAD-S 1.6 quenched them from the melt at a median rate of about 60 K/ps, with springs to keep hot anions from pairing. r²SCAN, in an earlier build of our DFT code, then aged each by keeping whichever of over 100 local disturbances lowered it, and r²SCAN+rVV10 relaxed it to zero stress. This record uses 2 of them.", "check_against_measurements": "This film and charge haven't been checked. In the method's main check, which it missed, singly charged ions' barriers in SiO₂ and As₂Se₃ were about a quarter too low. Six looser comparisons were from 56% too low to 31% too high, and four disputed or doubtful measurements were missed by factors of 2 to 9.", "known_errors": "Cells' barriers scatter by a median 21% of their mean. A missed chain leaves a barrier too high, and a missed site too low. Searched twice as hard from another seed, 11 barriers under 2.8 eV moved by a mean of 7% (37% at worst). Higher ones are usually too high: 11 moved by a mean of 12% (39% at worst), mostly downwards. The RPA, at r²SCAN's structures, differed from 113 full shells' barriers by a mean of 4%, and VASP's r²SCAN from 14 barriers by 1%. In cells four times as large, 9 barriers at charge +1 moved by a mean of 1.4%, and 3 other saddles weren't found again. Real films have rarer and deeper traps, and other defects, than a few small cells do.", "film_alone": {"atoms_in_a_cell": {"Ge": 36, "O": 72}, "density_g_per_cm3": 3.45, "r²SCAN_permittivity_at_Γ_as_a_median_of_three_cells": {"static": 5.12, "optical": 2.5}, "gap_at_Γ_eV": {"r²SCAN": 4.08, "r²SCAN+rVV10": 4.04, "PBEsol": 3.39, "HSE06": 5.33, "DD-PBE0": 7.73}}, "definitions": "A cell's barrier is the highest top on the lowest chain of hops found that takes the guest from its lowest site to a site at least 10 Å away, and counts from the lowest site. The search, in r²SCAN, pulled the guest from the low sites in many directions, ran elastic bands between some of them, converged the saddles that mattered, and relaxed to both sides of each. The other methods were run only at the first site and r²SCAN's one or two highest tops, so they can miss their own highest. It's that atom's own barrier, with no field and no other defect. The charge is the whole cell's, and the barrier has no correction for its images. The film's strain energy is that of its atoms as they stand, with the guest taken away, over the untouched film. Its lasting change compares the last site with the first, each emptied and relaxed. Two of the film's atoms count as bonded up to 0.33 Å over their covalent radii's sum, unless both are Si, Ge, B or P and they share two or more N, O or C neighbours. A bond is listed as broken or made only if their distance also changes by over 0.5 Å, and a metal's contacts with metals, Si or Ge aren't listed.", "this_charge's_mean_energy_over_the_stablest_at_mid-gap_eV": {"r²SCAN": 0.0, "HSE06": 0.0}, "mean_barrier_eV": {"r²SCAN": 2.94, "r²SCAN+rVV10": 2.91, "PBEsol": 2.73, "HSE06": 3.13, "DD-PBE0": 3.43}, "methods_spread_percent_of_r²SCAN's": 24, "methods_agree_on_the_cells'_order": true, "rates": {"about": "log₁₀ of the rate a second of such a move, from each method's mean barrier, with an assumed prefactor of 10¹³ a second, no field, and the film and the charge unchanged. An error of 0.2 eV is 1.5 powers of ten at 400 °C.", "100 °C": {"r²SCAN": -26.7, "r²SCAN+rVV10": -26.3, "PBEsol": -23.9, "HSE06": -29.3, "DD-PBE0": -33.3, "r²SCAN's_slowest_and_fastest_cells": [-27.0, -26.3]}, "400 °C": {"r²SCAN": -9.0, "r²SCAN+rVV10": -8.8, "PBEsol": -7.4, "HSE06": -10.4, "DD-PBE0": -12.7, "r²SCAN's_slowest_and_fastest_cells": [-9.2, -8.8]}}, "by_cell": {"cell 1": {"search": "12 paths that a learned potential proposed, 666 pulls (162 of them drawing together atoms of the film that had lost a bond) and 18 bands met 289 sites and 71 converged saddles, in 28,334 force calls, of which the last 7,490 gained little or nothing.", "barrier_eV": {"r²SCAN": 2.97, "r²SCAN+rVV10": 2.97, "PBEsol": 2.85, "HSE06": 3.12, "DD-PBE0": 3.52, "r²SCAN in VASP 6.6.1": 2.86}, "r²SCAN": {"lowest_site": {"film's_bonds_changed": {"broken": {"Ge–O": 1}}, "neighbours_Å": "O 2.08, O 2.24, O 2.33, O 2.40, O 2.41, O 2.56", "guest's_Bader_charge_e": 2.31, "cell's_moment_μB": 0, "highest_filled_level": {"over_the_film's_valence_edge_eV": 0.42, "share_on_the_guest": 0.01}, "film's_strain_energy_eV": 6.43, "atoms_within_3.6_Å_of_the_guest_xyz": "O 0.49 1.95 -0.51; O -1.77 0.62 1.22; O 1.91 -0.47 1.24; O -0.75 -1.81 1.38; O 1.11 -0.60 -2.05; O -0.79 -2.13 -1.18; O -0.03 -0.14 3.18; Ge -1.71 -0.74 2.71; Ge 0.25 2.55 -2.10; Ge -1.02 -3.15 0.32; O -1.26 1.76 -2.55; Ge 0.35 -2.17 -2.53; Ge 1.43 -1.02 2.95"}, "highest_top": {"distance_from_the_lowest_site_Å": 8.2, "film's_bonds_changed_since_then": {"broken": {"Ge–O": 3}, "made": {"Ge–O": 3}}, "neighbours_Å": "O 1.97, O 2.34, O 2.38, O 2.60, O 2.87, O 2.97", "guest's_Bader_charge_e": 2.3, "cell's_moment_μB": 0, "film's_strain_energy_eV": 8.11, "atoms_within_3.6_Å_of_the_guest_xyz": "O 1.51 0.92 0.87; O -2.02 0.77 -0.89; O -0.69 1.01 2.04; O 0.18 2.02 -1.63; O 2.02 -1.01 -1.77; O -1.96 -1.77 -1.37; Ge 1.04 2.32 1.84; Ge -1.56 2.18 -1.92; O 2.68 -1.99 0.60; O 0.16 3.44 0.76; Ge -3.23 -0.51 -1.38"}, "hops": [{"top_eV": 2.49, "neighbours_at_the_top_Å": "O 2.09, O 2.16, O 2.36, O 2.49, O 2.59, O 2.64, O 2.71", "next_site_eV": 0.72, "neighbours_there_Å": "O 2.02, O 2.23, O 2.28, O 2.58, O 2.66, O 2.73", "guest_moves_Å": 4.2, "film's_largest_move_Å": 2.3, "lesser_sites_passed": 6}, {"top_eV": 1.68, "neighbours_at_the_top_Å": "O 2.03, O 2.12, O 2.22, O 2.74", "next_site_eV": 0.59, "neighbours_there_Å": "O 2.10, O 2.26, O 2.26, O 2.29, O 2.38, O 2.52", "guest_moves_Å": 2.5, "film's_largest_move_Å": 0.7}, {"top_eV": 2.44, "neighbours_at_the_top_Å": "O 2.17, O 2.23, O 2.27, O 2.28, O 2.31, O 2.32, O 2.95", "next_site_eV": 0.92, "neighbours_there_Å": "O 2.06, O 2.23, O 2.28, O 2.30, O 2.31, O 2.41, O 2.76", "guest_moves_Å": 1.2, "film's_largest_move_Å": 3.4, "lesser_sites_passed": 1}, {"top_eV": 2.2, "neighbours_at_the_top_Å": "O 2.08, O 2.19, O 2.21, O 2.24, O 2.41, O 2.83", "next_site_eV": 1.34, "neighbours_there_Å": "O 2.06, O 2.19, O 2.25, O 2.60, O 2.71, O 2.73, O 2.77", "guest_moves_Å": 3.6, "film's_largest_move_Å": 0.7, "lesser_sites_passed": 1}, {"top_eV": 2.93, "neighbours_at_the_top_Å": "O 2.11, O 2.31, O 2.41, O 2.54, O 2.58, O 3.12", "next_site_eV": 0.95, "neighbours_there_Å": "O 2.01, O 2.31, O 2.35, O 2.43, O 2.60, O 2.73, O 2.76", "guest_moves_Å": 2.7, "film's_largest_move_Å": 1.5, "lesser_sites_passed": 4}, {"top_eV": 2.97, "neighbours_at_the_top_Å": "O 1.97, O 2.34, O 2.38, O 2.60, O 2.87, O 2.97", "next_site_eV": 1.95, "neighbours_there_Å": "O 2.07, O 2.12, O 2.37, O 2.42, O 2.42, O 2.82", "guest_moves_Å": 4.9, "film's_largest_move_Å": 2.1, "lesser_sites_passed": 8}], "film's_bonds_changed_at_the_end": {"broken": {"Ge–O": 4}, "made": {"Ge–O": 3}}, "lasting_change_in_the_film_eV": 2.04}}, "cell 2": {"search": "15 paths that a learned potential proposed, 547 pulls (67 of them drawing together atoms of the film that had lost a bond) and 17 bands met 271 sites and 63 converged saddles, in 22,400 force calls, of which the last 7,640 gained little or nothing.", "barrier_eV": {"r²SCAN": 2.91, "r²SCAN+rVV10": 2.85, "PBEsol": 2.61, "HSE06": 3.14, "DD-PBE0": 3.34}, "r²SCAN": {"lowest_site": {"film's_bonds_changed": {"broken": {"Ge–O": 1}}, "neighbours_Å": "O 2.06, O 2.26, O 2.34, O 2.35, O 2.43, O 2.48, O 2.60", "guest's_Bader_charge_e": 2.29, "cell's_moment_μB": 0, "highest_filled_level": {"over_the_film's_valence_edge_eV": -0.15, "share_on_the_guest": 0.01}, "film's_strain_energy_eV": 6.67, "atoms_within_3.6_Å_of_the_guest_xyz": "O 0.19 -2.05 0.04; O 1.89 1.23 0.02; O 0.43 1.04 -2.06; O -0.51 2.29 0.15; O -1.82 -0.47 1.54; O 0.63 -0.24 2.39; O -2.41 -0.39 -0.89; Ge 1.00 2.66 -1.02; Ge -0.88 -1.11 2.88; Ge -2.93 -1.40 0.49; O 3.19 -1.14 0.50; Ge -0.72 -3.24 0.87; Ge 3.48 0.48 -0.08; Ge -1.92 2.82 1.05"}, "highest_top": {"distance_from_the_lowest_site_Å": 5.4, "film's_bonds_changed_since_then": {"broken": {"Ge–O": 1}, "made": {"Ge–O": 1}}, "neighbours_Å": "O 2.01, O 2.21, O 2.31, O 2.38, O 3.01", "guest's_Bader_charge_e": 2.31, "cell's_moment_μB": 0, "film's_strain_energy_eV": 7.66, "atoms_within_3.6_Å_of_the_guest_xyz": "O -1.47 -1.17 -0.71; O 0.92 -1.82 0.85; O 0.61 1.72 -1.42; O 0.05 0.17 2.37; O 2.81 0.20 -1.05; Ge 0.69 -1.56 2.61; Ge 2.13 1.26 -2.28; Ge -3.04 -1.74 -0.24"}, "hops": [{"top_eV": 2.62, "neighbours_at_the_top_Å": "O 2.10, O 2.15, O 2.23, O 2.38, O 2.45, O 2.62", "next_site_eV": 1.45, "neighbours_there_Å": "O 2.06, O 2.11, O 2.33, O 2.54, O 2.56, O 2.58", "guest_moves_Å": 3.2, "film's_largest_move_Å": 3.1, "lesser_sites_passed": 5}, {"top_eV": 2.42, "neighbours_at_the_top_Å": "O 1.99, O 2.15, O 2.49, O 2.51", "next_site_eV": 2.01, "neighbours_there_Å": "O 2.02, O 2.12, O 2.26, O 2.75, O 2.78, O 3.13", "guest_moves_Å": 2.8, "film's_largest_move_Å": 1.6, "lesser_sites_passed": 1}, {"top_eV": 2.91, "neighbours_at_the_top_Å": "O 2.01, O 2.21, O 2.31, O 2.38, O 3.01", "next_site_eV": 1.76, "neighbours_there_Å": "O 2.07, O 2.13, O 2.41, O 2.43, O 2.70", "guest_moves_Å": 2.9, "film's_largest_move_Å": 2.4, "lesser_sites_passed": 3}, {"top_eV": 2.02, "neighbours_at_the_top_Å": "O 2.04, O 2.15, O 2.38, O 2.38", "next_site_eV": 0.85, "neighbours_there_Å": "O 2.07, O 2.10, O 2.43, O 2.46, O 2.59, O 2.68", "guest_moves_Å": 2.7, "film's_largest_move_Å": 1.3, "lesser_sites_passed": 1}, {"top_eV": 2.2, "neighbours_at_the_top_Å": "O 2.12, O 2.15, O 2.30, O 2.37, O 2.75, O 3.05", "next_site_eV": 1.34, "neighbours_there_Å": "O 2.12, O 2.18, O 2.36, O 2.45, O 2.53, O 2.65", "guest_moves_Å": 2.9, "film's_largest_move_Å": 1.7, "lesser_sites_passed": 2}, {"top_eV": 1.96, "neighbours_at_the_top_Å": "O 2.09, O 2.28, O 2.43, O 2.56, O 2.57, O 2.68, O 2.69", "next_site_eV": 1.68, "neighbours_there_Å": "O 2.07, O 2.27, O 2.38, O 2.56, O 2.58, O 2.59", "guest_moves_Å": 0.7, "film's_largest_move_Å": 1.9}], "film's_bonds_changed_at_the_end": {"broken": {"Ge–O": 4}, "made": {"Ge–O": 4}}, "lasting_change_in_the_film_eV": 4.07}}}, "doubts": ["Some of these results are doubtful; see the notes after them."], "notes_on_the_results": {"doubts": ["In cell 1 the guest leaves the film damaged, so a lower way probably exists, which may be a collective one.", "In cell 2 the guest leaves the film damaged, so a lower way probably exists, which may be a collective one.", "In the single step over the highest top in cell 2, one of the film's atoms moves 1.7 Å, and the guest only 0.4 Å. That may be what frees the guest, or a lower chain may avoid it."]}, "run_times": ["further relaxations at one charge, in r²SCAN at the searches' cutoff, in our DFT code, 2 runs (109 atoms): 77 to 87 s each on one H100.", "a stretch of the search for hops, in r²SCAN at the searches' cutoff, in our DFT code, 4 runs (109 atoms): 366 to 2,452 s each on one H100.", "searches for saddles and their ends with a learned potential, and not DFT, 4 runs (109 atoms): 596 to 716 s each on one shared H100.", "saddles from proposed paths, in r²SCAN at the searches' cutoff, in our DFT code, 2 runs (109 atoms): 309 to 325 s each on one H100.", "bands that could complete a lower chain, in r²SCAN at the searches' cutoff, in our DFT code, 2 runs (109 atoms): 23 to 46 s each on one H100.", "single points in r²SCAN, with the search for lower states, in our DFT code, 8 runs (108 to 109 atoms): 58 to 1,423 s each on 8 vCPUs (AMD EPYC 9755).", "single points in r²SCAN, then r²SCAN+rVV10, then PBEsol, with the search for lower states, in our DFT code, 5 runs (109 atoms): 173 to 260 s each on 8 vCPUs (AMD EPYC 9755).", "single points in HSE06, then DD-PBE0, with the search for lower states, in our DFT code, 5 runs (109 atoms): 30 to 33 s each on one H100.", "relaxations of the film with the guest taken out, in r²SCAN at the searches' cutoff, in our DFT code, 2 runs (108 atoms): 578 to 1,087 s each on 4 vCPUs (AMD EPYC 9755)."]}